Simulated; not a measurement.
{"fragment": "Rh(cyclo[CH2CH2CHCHCH2CHCHCH])", "formula": "RhC8H11", "face": "Rh(111)", "about": "Part of a network of reactions for the thermal atomic layer deposition of Rh on itself. The slab was cut from the crystal at rev-vdW-DF2's lattice (a = 3.811 Å), and is 6.6 Å thick, with its lowest 50% of atoms held. In rev-vdW-DF2's tests of this slab with Cl, CO and an adatom, a finer k-mesh than the energies' moved an energy of adsorption by up to 0.01 eV (0.6%), a wider cell (where the site was the same) by 0.04 eV (2.1%), and more held layers by 0.06 eV (3.0%), where the percentages are of those energies' mean size. The clean slab has no moment in rev-vdW-DF2, but r²SCAN+rVV10 has a magnetic state that is 3 meV an atom lower, which isn't used.", "method": "Plane-wave PAW DFT. rev-vdW-DF2 made the structures and vibrations, from starts that learned potentials proposed, and r²SCAN+rVV10, optB88-vdW and RPBE are single points on those structures. optB88-vdW is close kin to rev-vdW-DF2, so their agreement shows little, and RPBE has no dispersion, so it binds large fragments too weakly. A star marks what is adsorbed. Each fragment is alone in its cell on a clean face, where a film that grows is crowded and rough. Energies are electronic, with no zero-point energy unless they say so. The slab is Rh64, with its lowest 32 atoms held, in a cell of 1.01 nm² by 25 Å, with a dipole correction. Its k-mesh is 2×2 shifted for structures and 3×3 shifted for energies, which are extrapolated from a Gaussian smearing of 0.2 eV. Each energy had a search for lower electronic states. rev-vdW-DF2's also tested for a magnet, and the other methods have spin only where it found one. Free molecules and solids were relaxed in rev-vdW-DF2 too, in cells and meshes of their own, and each method has one cutoff for them and the slab. Atoms count as bonded within 1.22 times the sum of their covalent radii plus 0.1 Å, and hollows of different stacking aren't told apart. Wavenumbers are with the slab held still, so by the reduced mass the stretch of a bond to one of its atoms is too low, by up to about half where that atom is much the lighter.", "search": "The learned potential PET-MAD relaxed 112 starts, which were made by docking it at random sites. It then tried 96 changes to the lowest. Another learned potential relaxed 144 more starts. DFT relaxed 5 of the proposed structures.", "known_errors": ["Against 9 binding energies of H, O and small molecules on Ru, Rh and Ir, derived from measurements, the mean absolute error was 0.33 eV (29% of the mean size) in rev-vdW-DF2, 0.49 (43%) in r²SCAN+rVV10, 0.33 (29%) in optB88-vdW and 0.29 (25%) in RPBE. In rev-vdW-DF2, all of them were too strong. RPBE's error is mostly that of NH₃ and two alkanes, which it binds too weakly or not at all. In rev-vdW-DF2, 7 differences between them of over 0.2 eV (0.61 on average) were 25% off, and 100% had the right sign. So rev-vdW-DF2 missed our pass mark (0.2 eV and 25%, with differences under 50% off and 85% right in sign). Trends between faces are barely tested. No measured case had a halogen, a precursor or a large ligand, or was on Mo or a compound.", "In all 26 whole reactions that were checked against tabulated enthalpies (of metal halides, carbonyls and RuO₄), all four methods put the way from the gaseous precursor to the film too far uphill, by a mean 1.6 to 1.9 eV a molecule (47% to 57% of the mean size). Their spread doesn't show this error, and how it's shared among the steps is unknown.", "A random 75 early fragments were searched again, about three times as hard and from another seed. In rev-vdW-DF2 that found a state over 0.1 eV lower (3% of a mean formation energy) in 6 of them, by at most 0.8 eV. The larger ones among them had had about 50 to 65 starts on PET-MAD, where later ones have 112."], "first_starts_that_became_something_else_on_PET-MAD": {"Rh([CH]1[CH2][CH][CH]2[CH2][CH2][CH][CH]12)*": 3, "RhH(cyclo[CH2CH2CHCHCHCHCHCH])*": 2, "RhH(cyclo[CCHCH2CH2CHCHCH2CH])*": 2, "Rh(cyclo[CCH2CHCHCH2CH2CHCH])* + H*": 1, "others": 4}, "formation_energy_eV": {"reaction": "Rh(solid) + 8 CH4(g) → Rh(cyclo[CH2CH2CHCHCH2CHCHCH])* + 10.5 H2(g)", "rev-vdW-DF2": 7.37, "r²SCAN+rVV10": 8.21, "optB88-vdW": 7.26, "RPBE": 9.61, "range": "2.35 eV, 29% of their mean size (0.95 eV without RPBE)", "signs": "agree"}, "in_rev-vdW-DF2": {"bonded": "Rh to 3 Rh", "bonds_to_the_slab_Å": {"Rh1–Rh(s)": [2.5, 2.54, 2.95]}, "own_bonds_Å": {"Rh1–C2": 2.15, "Rh1–C4": 2.23, "C2–C4": 1.41, "C4–C6": 1.52, "Rh1–C9": 2.22, "C6–C9": 1.52, "Rh1–C11": 2.25, "C9–C11": 1.4, "C11–C13": 1.51, "C13–C16": 1.53, "Rh1–C19": 2.19, "C2–C19": 1.43, "C16–C19": 1.52}, "bader_charge_e": 0.35, "bader_charges_e": {"Rh1": 0.28, "C2": -0.06, "C4": -0.08, "C6": 0.07, "C9": -0.09, "C11": -0.07, "C13": 0.06, "C16": 0.06, "C19": -0.07}, "work_function_eV": {"clean": 5.43, "with_it": 4.09}, "d_band_centre_of_the_bonded_atoms_when_clean_eV": -1.77, "largest_move_of_a_slab_atom_Å": 0.07, "wavenumbers_cm-1": "23 40 55 65 105 122 178 215 262 278 301 310 327 386 457 516 543 651 671 751 777 825 829 851 863 885 927 949 954 972 1026 1058 1127 1134 1170 1193 1208 1232 1257 1289 1330 1346 1367 1410 1419 1426 1455 1462 1497 2896 2944 2956 2969 2995 2996 3008 3015 3032 3038 3055", "poses_and_their_eV_above_it_on_the_structures_mesh": [["Rh to 3 Rh", 0.0], ["Rh to 3 Rh; C to 1 Rh (×2)", 0.07], ["Rh to 3 Rh; C to 1 Rh (×2); H to 1 Rh", 0.25]], "structure_Å": "Rh1 0.00 0.00 2.08; C2 0.79 1.46 3.46; H3 1.41 2.20 2.95; C4 1.39 0.23 3.81; H5 2.45 0.13 3.57; C6 0.77 -0.88 4.65; H7 0.27 -0.52 5.56; H8 1.55 -1.58 4.96; C9 -0.17 -1.55 3.66; H10 0.19 -2.48 3.21; C11 -1.47 -1.16 3.33; H12 -2.01 -1.85 2.67; C13 -2.35 -0.14 4.01; H14 -3.13 0.14 3.29; H15 -2.87 -0.61 4.87; C16 -1.61 1.12 4.46; H17 -1.09 0.95 5.41; H18 -2.35 1.92 4.65; C19 -0.63 1.62 3.41; H20 -0.97 2.49 2.84; Rh(s) -0.55 -1.26 -0.01; Rh(s) -1.85 1.10 0.06; Rh(s) 0.84 1.16 -0.01"}, "run_times": ["a search for a fragment's poses with the learned potential PET-MAD (84 atoms): 542 s on 16 vCPUs (AMD EPYC).", "relaxations with a learned potential, and not DFT (84 atoms): 25 s on one shared H100.", "rev-vdW-DF2 relaxation of a slab, 6 runs (64 to 84 atoms): 27 to 642 s each on 16 vCPUs (AMD EPYC).", "rev-vdW-DF2 single point on a slab, with a search for lower electronic states, 4 runs (64 to 84 atoms): 18 to 379 s each on 16 vCPUs (AMD EPYC).", "r²SCAN+rVV10 single point on a slab, with a search for lower electronic states, 2 runs (64 to 84 atoms): 101 to 157 s each on 16 vCPUs (AMD EPYC).", "optB88-vdW single point on a slab, with a search for lower electronic states, 2 runs (64 to 84 atoms): 40 to 52 s each on 16 vCPUs (AMD EPYC).", "RPBE single point on a slab, with a search for lower electronic states, 2 runs (64 to 84 atoms): 29 to 56 s each on 16 vCPUs (AMD EPYC).", "rev-vdW-DF2 force constants of an adsorbate by finite differences in the DFT code, 4 runs (84 atoms): 457 to 631 s each on 16 vCPUs (AMD EPYC)."]}